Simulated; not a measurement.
{"formula": "FrBa2Zn2F9", "space_group": "R3m", "property": "orbital make-up of the electronic states", "method": {"name": "r²SCAN, with Löwdin's projections of the states", "program": "our DFT code", "known_error": "In our tests on 61 crystals, our DFT code and VASP agreed within 0.05 eV on a centre and 1 point on a share nine times in ten, but another choice of orbitals often changes a share by 10 to 60% of itself, and typically moves a centre by 0.1 eV, or by 0.3 for an early metal's d and 0.7 for a metal's p."}, "notes": ["Our DFT code projects the states on free atoms' orbitals, made orthogonal by Löwdin's method, and our own script averages over energy, so counts and shares are approximate.", "A shell's centre is the mean energy of the middle 80% of its filled states, over all its element's atoms, and its marks are the means around their 10% and 90% points. Its count includes its share of the bonds, so a formally empty shell has one too.", "What a shell has below the lowest energy that is counted, as in the 2s bands of N, O and F, is left out, so its count can be short.", "In our tests against measurement (in arXiv:1505.05245 and arXiv:2007.11150), r²SCAN put the d states of Zn and Cd 1.6 to 3.2 eV too high.", "Energies are from the valence-band top, and states are counted down to −12 eV, or −17 for Ba 5p and Zn 3d. A shell may have gaps between its marks, so its centre is a mean and needn't be a level. Weight in a distant band can pull a mark far out, and the centre too.", "The shares of the highest filled and the lowest empty state are means over any states that are degenerate with them. Those within 0.3 eV can differ, since a flatter band nearby can outweigh that state.", "The empty d shell of Ba is projected on for the shares, and not for the counts.", "The d shell of Ba is wide enough to take in part of the neighbours' states, so its weight in the filled states can be too high.", "These states are calculated without spin–orbit coupling, which would split Ba 5p.", "The remaining notes are on the crystal's structure and ground state.", "Nearly all the compounds of Fr from which the hull is built are copies of like elements' compounds, so a missing competing phase is likelier than usual.", "The gap of a halide in r²SCAN is typically 25 to 35% too narrow, by our tests.", "With spin–orbit coupling a gap in r²SCAN is usually too narrow, so it needn't be nearer the real one than the gap without."], "caution": "Some of these results are doubtful; see the notes after them.", "structure": {"cell": {"a": 5.94, "c": 21.237}, "sites": [["Fr", "3a", 0, 0, 0], ["Ba", "3a", 0, 0, 0.2158], ["Ba", "3a", 0, 0, 0.4242], ["Zn", "3a", 0, 0, 0.6098], ["Zn", "3a", 0, 0, 0.8251], ["F", "9b", 0.1578, 0.8422, 0.5444], ["F", "9b", 0.1621, 0.8379, 0.3186], ["F", "9b", 0.168, 0.832, 0.7814]], "relaxed_in": "r²SCAN", "starting_structure": "a guess, made by putting other elements into another crystal's structure, with its cell estimated from like compounds, by learned potentials and a fit to DFT's volumes"}, "values": {"filled_shells": {"Ba 5p": {"electrons_per_atom": 6.0, "centre_eV": -9.78, "lower_mark_eV": -10.1, "upper_mark_eV": -9.0}, "Zn 3d": {"electrons_per_atom": 10.0, "centre_eV": -2.98, "lower_mark_eV": -4.3, "upper_mark_eV": -0.7}, "F 2p": {"electrons_per_atom": 5.8, "centre_eV": -2.1, "lower_mark_eV": -4.2, "upper_mark_eV": -0.8}}, "shares_within_0.3_eV_of_the_valence_band_top_percent": {"F 2p": 62, "Zn 3d": 34, "the rest": 3}, "shares_within_0.3_eV_of_the_conduction_band_bottom_percent": {"F 2p": 7, "Ba 5d": 2, "the rest": 91}, "shares_of_the_highest_filled_state_percent": {"F 2p": 63, "Zn 3d": 33, "the rest": 4}, "shares_of_the_lowest_empty_state_percent": {"F 2p": 5, "Ba 5d": 2, "the rest": 93}}, "ground_state": {"method": "r²SCAN", "program": "our DFT code", "energy_above_hull_meV_per_atom": 30, "magnetic_order": "none"}, "notes_on_the_results": {"notes": ["The highest energy at which Ba 5p holds most of the states is −9.39 eV, and the next band begins 4.20 eV above that.", "The rest of the states lies in shells that aren't named, such as most elements' outer s, or in no orbital, as between the atoms. At the conduction-band bottom it is so large that the named shells are a poor description. Most metals' empty p shells aren't projected on, so their neighbours' counts and shares take in part of that weight."]}, "run_times": {"this_property": ["Our DFT code, r²SCAN single point with density of states, 2 runs (14 atoms, 5×5×5 k-mesh, 11×11×11 k-mesh for the density of states): 49 to 56 s each on 16 vCPUs (Intel Xeon).", "Of these, the runs added for the analysis of the shells (methods run: r²SCAN) used 13 vCPU-minutes.", "Of these, the runs added for the analysis of the band edges (methods run: r²SCAN) used 15 vCPU-minutes.", "A calculation may also rest on runs that weren't added for it."]}}